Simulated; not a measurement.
{"formula": "Cs3Ga3V4O16", "space_group": "P-1", "property": "refractive index and optical absorption", "method": {"name": "r²SCAN by independent particles, moved to HSE06's gap, without excitons, local fields, phonons or spin–orbit coupling", "program": "dft", "known_error": "In our tests on 54 crystals with direct gaps over 1.2 eV, it missed the refractive index measured below the gap by 3% on average, while Abbe numbers were about a quarter too high, and absorption near the edge was often only half the measured."}, "notes": ["The onsets share the error of HSE06's gap. In our tests on 35 oxides of early transition metals to which it gave over 4 eV, HSE06's gap was always wider than the measured one, mostly an edge of absorption, by 1.0 eV on average.", "Coordinates of k are in the reciprocal axes of the conventional cell.", "The remaining notes are on the crystal's structure and ground state.", "In a chromate or an alkali metal's vanadate, the gap in r²SCAN can be too wide, as four were by 15 to 23% in our tests."], "structure": {"cell": {"a": 5.042, "b": 7.418, "c": 11.678, "alpha": 102.65, "beta": 90.08, "gamma": 95.8}, "sites": [["Cs", "1a", 0, 0, 0], ["Cs", "2i", 0.1289, 0.7376, 0.4834], ["Ga", "1e", 0.5, 0.5, 0], ["Ga", "2i", 0.0074, 0.5524, 0.1313], ["V", "2i", 0.4741, 0.14, 0.7695], ["V", "2i", 0.488, 0.6761, 0.7632], ["O", "2i", 0.1797, 0.5541, 0.7477], ["O", "2i", 0.1971, 0.6214, 0.9956], ["O", "2i", 0.2081, 0.7619, 0.2366], ["O", "2i", 0.3005, 0.2894, 0.8733], ["O", "2i", 0.3159, 0.3974, 0.1344], ["O", "2i", 0.3398, 0.1067, 0.639], ["O", "2i", 0.375, 0.3576, 0.3642], ["O", "2i", 0.4657, 0.9221, 0.8143]], "relaxed_in": "r²SCAN", "starting_structure": "a guess, made by putting other elements into another crystal's structure, and relaxing or resizing it with learned potentials"}, "values": {"refractive_index_at_long_wavelengths": 1.87, "electronic_permittivity": 3.5, "refractive_index_at_589_nm": 1.91, "refractive_index_at_589_nm_by_polarisation": {"at 23° from b": 1.87, "at 31° from a": 1.93, "at 11° from c": 1.94}, "birefringence_at_long_wavelengths": 0.077, "birefringence_at_589_nm": 0.079, "abbe_number": 27, "onset_of_direct_absorption_at_1_per_μm_eV": 4.48, "onset_above_band_gap_eV": 0.08, "onset_of_direct_absorption_at_10_per_μm_eV": 5.06, "direct_absorption_at_589_nm_per_μm": 0, "efficiency_of_an_ideal_solar_cell_0.5_μm_thick_by_direct_absorption_percent": 0.0}, "ground_state": {"method": "r²SCAN", "program": "dft", "energy_above_hull_meV_per_atom": 0, "magnetic_order": "none"}, "notes_on_the_results": {"notes": ["Every transition is moved up by 1.21 eV, which makes the least direct gap 4.46 eV, as in HSE06. The band gap in HSE06 is 4.40 eV, and without phonons nothing is absorbed between the two.", "The transition across r²SCAN's least direct gap, at a point near k = (0.25, 0.38, −0.13), is weak: its Kane energy 2|p|²/m is 0.04 eV, as a mean over polarisations. The first transition at that point whose mean Kane energy is 1 eV or more lies 0.79 eV higher.", "Some polarisation reaches 1 per μm at 4.46 eV, and at 4.63 eV all of them do, a spread of 0.17 eV. The first polarisation lies at 37° from a and the last at 42° from b, 25° apart. In between, the strongest absorption falls back to 1.9 per μm, at 4.59 eV.", "Up to 11 eV, the mean ε₂, smoothed by 0.1 eV, has peaks of 3.5 at 5.7 eV, 3.8 at 7.9 eV and 3.8 at 9.6 eV."]}, "run_times": {"this_property": ["HSE06 single point with band energies (26 atoms, 18 k-points, bands at 9 k-points): 59 s on 16 vCPUs (Intel Xeon).", "r²SCAN single point with independent-particle optics (26 atoms, 40 k-points, 20-point k-mesh for the optics, 214 bands, k·p interpolation between the k-points): 49 s on 16 vCPUs (Intel Xeon).", "r²SCAN single point with independent-particle optics (26 atoms, 40 k-points, 1 k-point for the optics, 64 empty bands): 30 s on 16 vCPUs (Intel Xeon).", "Together these used 37 vCPU-minutes."]}}